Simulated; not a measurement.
{"formula": "Na3Sr2NbSe6", "space_group": "C2/m", "property": "band gap", "method": {"name": "HSE06, without phonons or spin–orbit coupling, but for the values that name the coupling", "program": "dft", "known_error": "In our tests on 150 semiconductors to which it gave 1 to 4 eV, HSE06 missed the measured gap by 0.3 eV on average, and was up to about 1 eV too narrow in ionic ones."}, "notes": ["HSE06's band edges were sought on its k-mesh, at points where the ground state's bands lie at or near their edges, and where its own levels pointed to a narrower gap. So a place that symmetry doesn't fix is usually taken from those bands, and is only rough.", "The change that spin–orbit coupling makes to the gap is from HSE06 made self-consistent with it.", "In our tests on 16 gaps under 4 eV, HSE06 with the coupling was 0.2 eV narrower than measured on average, and it can be 1 eV narrower in an ionic crystal.", "Coordinates of k are in the reciprocal axes of the conventional cell."], "structure": {"cell": {"a": 7.306, "b": 12.657, "c": 7.174, "beta": 110.29}, "sites": [["Na", "2a", 0, 0, 0], ["Na", "4g", 0, 0.3294, 0], ["Sr", "4h", 0, 0.1667, 0.5], ["Nb", "2d", 0, 0.5, 0.5], ["Se", "4i", 0.2889, 0, 0.7281], ["Se", "8j", 0.2247, 0.3536, 0.7348]], "relaxed_in": "r²SCAN+rVV10", "starting_structure": "a calculated one from the Alexandria database"}, "values": {"band_gap_eV": 1.42, "gap_type": "indirect", "valence_top_at": "near k = (0, 0.37, 0)", "conduction_bottom_at": "zone-boundary point k = (0.5, 0.5, −0.5)", "least_direct_gap_eV": 1.6, "least_direct_gap_at": "Γ", "band_gap_with_spin_orbit_eV": 1.29, "valence_top_with_spin_orbit_at": "Γ", "least_direct_gap_with_spin_orbit_eV": 1.44}, "ground_state": {"method": "r²SCAN+rVV10", "program": "dft", "energy_above_hull_meV_per_atom": 56, "band_gap_eV": 0.97, "magnetic_order": "none"}, "run_times": {"this_property": ["HSE06 single point with band energies, 2 runs (12 atoms, bands at 6 k-points): 24 s (18 k-points) and 61 s (60 k-points) on 16 vCPUs (Intel Xeon).", "r²SCAN+SOC single point with band energies (12 atoms, 3×3×3 k-mesh, with a search for the band edges over many further k-points): 45 s on 16 vCPUs (Intel Xeon).", "HSE06+SOC single point with band energies (12 atoms, 18 k-points, bands at 2 k-points): 2.2 min on 32 vCPUs (Intel Xeon).", "r²SCAN single point, 2 runs (12 atoms): 19 s (36 k-points) and 33 s (135 k-points) on 4 vCPUs (Intel Xeon).", "r²SCAN single point with band energies (12 atoms, 36 k-points, bands at 79 k-points): 15 s on 16 vCPUs (Intel Xeon).", "r²SCAN single point with band energies, 4 runs (12 atoms, 36 k-points): from 19 s (bands at 15 k-points) to 28 s (bands at 23 k-points) on 4 vCPUs (Intel Xeon), summing to 93 s.", "Together these used 2.0 vCPU-hours."]}}